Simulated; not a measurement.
{"formula": "Bi3Se4Br", "space_group": "C2/m", "property": "effective masses", "method": {"name": "r²SCAN+rVV10 without spin–orbit coupling or phonons, as the bare bands' conductivity masses, averaged over each edge's carriers at 300 K", "program": "The DFT code and BoltzTraP2 26.3.1", "known_error": "Without spin–orbit coupling, masses in compounds of Tl, Pb, Bi, Po or At can be far off, and in our tests on two lead chalcogenides were about four times the measured ones or more."}, "notes": ["A carrier's mass is the harmonic mean over directions.", "The distance to the next band is the least at one k-point, among the states within 0.1 eV of the edge.", "Spin–orbit coupling on its heavy atoms can change the masses markedly.", "Coordinates of k are in the reciprocal axes of the conventional cell.", "The remaining notes are on the crystal's structure and ground state.", "Without spin–orbit coupling, the gap in r²SCAN+rVV10 of a compound of Pb, Bi or Po can be far wider than the real one, as it is in PbTe and Bi₂Te₃.", "With spin–orbit coupling a gap in r²SCAN+rVV10 is usually too narrow, so it needn't be nearer the real one than the gap without."], "structure": {"cell": {"a": 20.664, "b": 4.077, "c": 12.048, "beta": 114.8}, "sites": [["Bi", "4i", 0.09, 0, 0.4664], ["Bi", "4i", 0.1489, 0, 0.9116], ["Bi", "4i", 0.3271, 0, 0.7624], ["Se", "4i", 0.0755, 0, 0.2284], ["Se", "4i", 0.2538, 0, 0.1424], ["Se", "4i", 0.3111, 0, 0.4765], ["Se", "4i", 0.4168, 0, 0.0095], ["Br", "4i", 0.4558, 0, 0.3337]], "relaxed_in": "r²SCAN+rVV10", "starting_structure": "a calculated one from the Materials Project"}, "values": {"electron_mass_mₑ": 0.41, "electron_masses_by_direction_mₑ": {"along b": 0.2, "at 20° from [101]": 0.68, "at 12° from [10−1]": 1.3}, "electron_density_of_states_mass_mₑ": 0.86, "effective_density_of_conduction_states_at_300_K_per_cm3": 2e+19, "conduction_bottom_at": "near k = (0.33, 0, 0)", "distance_to_the_next_conduction_band_eV": 0.4, "hole_mass_mₑ": 1.1, "hole_masses_by_direction_mₑ": {"along b": 0.74, "at 13° from the normal to the bc plane": 1.1, "at 13° from c": 2.6}, "hole_density_of_states_mass_mₑ": 1.8, "effective_density_of_valence_states_at_300_K_per_cm3": 6.3e+19, "valence_top_at": "near k = (0.5, 0, 0.11)", "distance_to_the_next_valence_band_eV": 0.02}, "ground_state": {"method": "r²SCAN+rVV10", "program": "dft", "energy_above_hull_meV_per_atom": 4, "magnetic_order": "none"}, "run_times": {"this_property": ["r²SCAN+rVV10 single point with band energies, 6 runs (16 atoms, 24 k-points): from 11 s (bands at 36 k-points) to 39 s (bands at 320 k-points) on 16 vCPUs (AMD EPYC), summing to 2.9 min.", "r²SCAN+rVV10 single point with band energies (16 atoms, 24 k-points, bands at 2 k-points): 14 s on 4 vCPUs (AMD EPYC).", "BoltzTraP2, band interpolation and Boltzmann transport (16 atoms, 6 bands, 690 irreducible k-points): 25 s on 4 vCPUs (AMD EPYC).", "Together these used 48 vCPU-minutes."]}}